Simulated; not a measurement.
{"formula": "MgAl2O4", "space_group": "Pnma", "property": "relaxed structure and formation energy", "method": {"name": "r²SCAN", "program": "dft", "known_error": "On oxides and halides in our tests, it missed measured formation enthalpies by 0.07 eV per atom and volumes by 1% on average. Its competing phases and elements may have used any of our builds. Put on one zero, their energies agreed within 0.13 meV per atom in nine of ten, but about one magnetic run in fifty ended in another state."}, "notes": ["A learned potential took the relaxation's first steps, and DFT finished it. No distortion of lower symmetry was looked for, except any that an order of spins or orbitals brings, so the crystal may be unstable against one.", "The hull is built from a list of measured and predicted phases of these elements, in the same method. Most of those were relaxed by a learned potential and then loosely by DFT, which in a few left the potential's cell as it was.", "A label such as Al1 counts that element's sites, in the structure's order.", "A crystal with this formula and space group has been made, but this one began from another, predicted structure, and needn't have the same arrangement of atoms.", "The formation energy is relative to hcp Mg, fcc Al and O₂ molecules.", "The gap in r²SCAN is typically 20 to 30% too narrow, by our tests."], "structure": {"cell": {"a": 9.198, "b": 3.009, "c": 9.711}, "sites": [["Mg", "4c", 0.16, 0.25, 0.2309], ["Al", "4c", 0.1083, 0.25, 0.5731], ["Al", "4c", 0.1121, 0.25, 0.9159], ["O", "4c", 0.0239, 0.25, 0.3931], ["O", "4c", 0.2034, 0.25, 0.7503], ["O", "4c", 0.2624, 0.25, 0.0288], ["O", "4c", 0.4897, 0.25, 0.3974]], "relaxed_in": "r²SCAN", "before_relaxation": {"source": "a calculated one from the Open Quantum Materials Database", "space_group": "Pnma", "cell": {"a": 9.21, "b": 3.006, "c": 9.702}, "sites": [["Mg", "4c", 0.1604, 0.25, 0.2314], ["Al", "4c", 0.1079, 0.25, 0.5735], ["Al", "4c", 0.1117, 0.25, 0.9164], ["O", "4c", 0.024, 0.25, 0.3921], ["O", "4c", 0.2036, 0.25, 0.7505], ["O", "4c", 0.2631, 0.25, 0.0286], ["O", "4c", 0.4914, 0.25, 0.397]]}}, "values": {"formation_energy_eV_per_atom": -3.171, "energy_above_hull_meV_per_atom": 83, "cohesive_energy_eV_per_atom": 6.07, "band_gap_eV": 4.89, "gap_is_direct": true, "least_direct_gap_eV": 4.89, "density_g_per_cm3": 3.52, "volume_Å3_per_atom": 9.6, "magnetic_order": "none", "dimensions_of_bonding": 3, "is_polar": false, "nearest_neighbours_Å": {"Al–O": 1.76, "Mg–O": 1.97}, "neighbours": {"Mg": "5 O at 1.97 to 2.18 Å", "Al1": "6 O at 1.91 to 1.97 Å [AlO₆ octahedron, angles 80 to 100°]", "Al2": "5 O (4 at 1.76 to 1.81 and 1 at 2.13 Å) [AlO₅ trigonal bipyramid]", "O1": "3 Al (1 at 1.91 and 2 at 1.96 Å) and 1 Mg at 2.01 Å", "O2": "2 Al at 1.81 and 1.93 Å and 2 Mg at 1.97 Å", "O3": "3 Al (1 at 1.76 and 2 at 1.97 Å) and 1 Mg at 2.18 Å", "O4": "3 Al (2 at 1.78 and 1 at 2.13 Å, the nearest two 115° apart) and 1 Mg at 2.00 Å"}, "shortest_distances_of_other_pairs_Å": {"Al–Al": 2.87, "Mg–Mg": 3.01, "Mg–Al": 3.03}, "lowest_mixture_of_other_formulas": [{"formula": "Mg3Al14O24", "space_group": "Cm", "share_of_atoms": 0.837, "formation_energy_eV_per_atom": -3.26, "structure_is_from": "the Materials Project"}, {"formula": "MgO", "space_group": "Fm-3m", "share_of_atoms": 0.163, "formation_energy_eV_per_atom": -2.973, "structure_is_from": "the Materials Project"}], "energy_above_that_mixture_meV_per_atom": 42}, "measured": ["Measured on MgAl2O4 (Fd-3m): cohesive energy 6.101 eV per atom.", "Measured on MgAl2O4 (spinel, Fd-3m): density 3.55 g/cm³ (given as specific gravity).", "Measured on MgAl2O4 (spinel, Fd-3m): density 3.59 g/cm³ (specific gravity).", "Measured on MgAl2O4 (spinel, Fd-3m): density 3.583 g/cm³.", "Measured on MgAl2O4 (cubic, Fd-3m): formation enthalpy -2312.9 kJ/mol (298 K).", "Measured on MgAl2O4 (Fd-3m): formation enthalpy -2299.9 kJ/mol (298 K).", "Measured on MgAl2O4 (spinel, Fd-3m): formation enthalpy -552.8 kcal/mol (298 K).", "Measured on MgAl2O4 (Fd-3m): volume 9.87 Å³/atom (diffraction)."], "notes_on_the_results": {"notes": ["Through its 5 O, Mg shares edges with 3 Al, and corners with 2 Mg (Mg–O–Mg 100°) and 7 Al. Through its 6 O, Al1 shares edges with 2 Mg and 4 Al, and corners with 3 Mg and 3 Al (Al–O–Al 125 to 128°). Through its 5 O, Al2 shares edges with 1 Mg and 2 Al, and corners with 4 Mg and 5 Al (Al–O–Al 115 to 128°).", "The crystal lies 83 meV per atom above another structure of this formula, a measured one (COD 9005807) in space group Fd-3m. That structure has a formation energy of −3.254 eV per atom and 9.4 Å³ per atom, and is listed with 14 atoms in its primitive cell. On its own mesh of k-points, that structure's gap is 6.2 eV in r²SCAN.", "No moments survive from a start with parallel spins.", "The band gap is direct, at Γ."]}, "run_times": {"relaxation_and_ground_state": ["The learned potential PET-MAD, first guess at the structure, which DFT may not use (28 atoms): 16 s on 4 vCPUs (AMD EPYC).", "r²SCAN single point (28 atoms, 40 k-points, spin-polarised): 18 s on 4 vCPUs (AMD EPYC).", "r²SCAN single point (28 atoms, 144 k-points): 7 s on 16 vCPUs (AMD EPYC).", "r²SCAN relaxation (28 atoms, 40 k-points, 5 steps): 9 s on 16 vCPUs (AMD EPYC).", "r²SCAN single point with band energies (28 atoms, 40 k-points, bands at 74 k-points): 11 s on 16 vCPUs (AMD EPYC).", "r²SCAN single point with band energies (28 atoms, 40 k-points, bands at 4 k-points): 8 s on 4 vCPUs (AMD EPYC).", "Together these used 10 vCPU-minutes."]}}